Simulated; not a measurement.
{"formula": "LiAgMnCl6", "space_group": "P-31c", "property": "effective masses", "method": {"name": "r²SCAN+U without spin–orbit coupling or phonons, as the bare bands' conductivity masses, averaged over each edge's carriers at 300 K", "program": "The DFT code and BoltzTraP2 26.3.1", "known_error": "We have no test on magnets, whose masses depend strongly on the functional and the U."}, "notes": ["A carrier's mass is the harmonic mean over directions.", "The distance to the next band is the least at one k-point, among the states within 0.1 eV of the edge.", "A density-of-states mass is that of one band with both spins which would hold as many carriers.", "The moments are held in their order, which a real crystal may have lost at 300 K. Another order, even of nearly the same energy, can halve or double a heavy mass.", "These masses can depend strongly on the U, and with the same U two codes differed by a quarter in one of our tests. Real carriers in such a crystal may hop as small polarons, which are left out.", "Coordinates of k are in the reciprocal axes of the conventional cell.", "The remaining notes are on the crystal's structure and ground state.", "In our tests on five chlorides and bromides, the gap in r²SCAN with a U was up to 1.5 eV too narrow.", "r²SCAN+U can choose the wrong magnetic order, or give one to a crystal that really has none."], "caution": "Some of these results are doubtful; see the notes after them.", "structure": {"cell": {"a": 6.222, "c": 11.49}, "sites": [["Li", "2c", "1/3", "2/3", 0.25], ["Ag", "2b", 0, 0, 0], ["Mn", "2d", "2/3", "1/3", 0.25], ["Cl", "12i", 0.0239, 0.3653, 0.6333]], "relaxed_in": "r²SCAN+U (U = 1.7 eV on Mn)", "starting_structure": "a calculated one from the Alexandria database"}, "values": {"electron_mass_mₑ": 1.9, "electron_masses_by_direction_mₑ": {"in the ab plane": 2.1, "along c": 1.7}, "electron_density_of_states_mass_mₑ": 4.1, "effective_density_of_conduction_states_at_300_K_per_cm3": 2.1e+20, "conduction_bottom_at": "near k = (0.39, −0.2, 0.44)", "distance_to_the_next_conduction_band_of_its_spin_eV": 0.0, "distance_to_the_conduction_bottom_of_the_other_spin_eV": 2.3, "hole_mass_mₑ": 1.0, "hole_masses_by_direction_mₑ": {"in the ab plane": 1.1, "along c": 0.8}, "hole_density_of_states_mass_mₑ": 2.2, "effective_density_of_valence_states_at_300_K_per_cm3": 8.4e+19, "valence_top_at": "near k = (0.58, −0.15, 0.28)", "distance_to_the_next_valence_band_of_its_spin_eV": 0.0, "distance_to_the_valence_top_of_the_other_spin_eV": 0.14}, "ground_state": {"method": "r²SCAN+U", "program": "dft", "energy_above_hull_meV_per_atom": 33, "magnetic_order": "ferromagnetic", "kind_of_order_is_decided_in_this_method": false}, "notes_on_the_results": {"notes": ["The gap of these bands, 0.23 eV, is well under HSE06's, 0.94, but HSE06 can overstate the gaps of such compounds, so either may be the nearer.", "The real crystal may be a metal, without these band edges.", "The remaining notes are on the crystal's structure and ground state.", "The magnetic order is undecided, since the lowest states are too close to rank with confidence.", "The gap depends on the order: in r²SCAN+U and on the same k-points, another state, with opposed spins and no net moment, has a gap that is 0.14 eV wider."]}, "run_times": {"this_property": ["r²SCAN+U single point with band energies, 7 runs (18 atoms, 144 k-points, spin-polarised): from 11 s (bands at 28 k-points) to 69 s (bands at 320 k-points) on 16 vCPUs, summing to 4.2 min.", "BoltzTraP2, band interpolation and Boltzmann transport (18 atoms, 12 bands, 513 irreducible k-points): 28 s on 4 vCPUs (AMD EPYC).", "Together these used 69 vCPU-minutes."]}}